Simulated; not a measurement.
{"formula": "Sr2(CN2)Cl2", "space_group": "C2/m", "property": "point defect", "of": {"defect": "Sr vacancy"}, "method": {"name": "HSE06 supercell at one k-point, with the atoms held where r²SCAN left them after a search in PBEsol, and corrected for its size", "program": "VASP 6.6.1, with our DFT code for the band gap and the permittivities, and pydefect 0.10.1 for the correction", "known_error": "This sort of defect wasn't checked systematically, but donors' levels deeper than 0.1 eV were 0.3 eV from measured ones on average, and anion vacancies' 0.5 eV; it binds localised holes less deeply than our study in r²SCAN, by up to 2 eV in the widest gaps."}, "notes": ["Charges from +2 to −2 were calculated, in a supercell of 56 atoms whose images lie 11.2 Å apart. There, at one mean-value k-point, away from Γ, VASP relaxed 34 defect structures with PBEsol, and then, with r²SCAN, the best at each charge that the defect held. A relaxation stops, often at its first step in the second functional, once it is predicted to gain under 4 meV more in the first or 8 meV in the second, and that gain is counted. One that runs out of steps may have up to 50 meV left. The size correction (after Kumagai and Oba) uses a static permittivity of 6.3 to 7.9 by axis.", "At a charge of 0 or above, the vacancy's holes can bond the anions around it in many ways. So further starting structures brought those anions together, or moved one towards the empty site. The most promising new structures, if any, were also relaxed in r²SCAN, and count where it finds them clearly lower. A still lower one isn't ruled out.", "Only the nearest neighbours are listed, so longer bonds may be left out.", "The remaining notes are on the crystal's structure and ground state.", "The gap in r²SCAN is typically 20 to 30% too narrow, by our tests."], "caution": "Some of these results are doubtful; see the notes after them.", "values": {"host_band_gap_eV": 5.46, "stable_charges": null, "transition_levels": [{"charges": "+2/0", "above_valence_band_eV": null, "below_conduction_band_eV": null}, {"charges": "0/-2", "above_valence_band_eV": 1.68, "below_conduction_band_eV": 3.79}]}, "structure": {"cell": {"a": 9.655, "b": 4.267, "c": 7.275, "beta": 97.98}, "sites": [["Sr", "4i", 0.3179, 0, 0.2284], ["C", "2a", 0, 0, 0], ["N", "4i", 0.1151, 0, 0.946], ["Cl", "4i", 0.37, 0, 0.6488]], "relaxed_in": "r²SCAN", "starting_structure": "a measured one from the Crystallography Open Database"}, "ground_state": {"method": "r²SCAN", "program": "our DFT code", "energy_above_hull_meV_per_atom": 0, "magnetic_order": "none"}, "notes_on_the_results": {"notes": ["VASP then ran HSE06 on four of the defect's structures and on the perfect cell, with the atoms held. Those are the states that were stable in r²SCAN or might become so, and the hybrid hasn't tested any other charge. The valence-band top is the perfect cell's highest level, moved by r²SCAN's step from its k-point to the true top, and the gap of 5.5 eV is HSE06's by our DFT code.", "As the Fermi level rises through the gap, the defect's charge seems to go from +2 to 0, then −2. (+2/0) isn't settled: at a charge of +1, its electron might trap itself in so polar a crystal, and no distortion that would trap it was calculated. Whatever that state's energy, the charges +2 and 0 cross 0.23 eV above the valence-band top and 5.23 eV below the conduction-band bottom. The charge of 0 may not be stable at all, since the state at a charge of +1 may lie lower. (0/−2) lies 1.68 eV above the valence-band top and 3.79 eV below the conduction-band bottom. It takes more than one electron at once (negative U), and there the charge −1 lies 0.33 eV higher.", "Counting from the valence-band top, the study from r²SCAN's energies, in the same gap, has (+2/0) unsettled at 0.14 eV; (0/−1) unsettled at 1.07 eV; (−1/−2) at 2.13 eV. That study's energy at a charge of −1 isn't plain r²SCAN's, whose self-interaction tends to spread a carrier. The trapped hole's energy is taken from its orbital, as calculated in the same structure without that carrier.", "At a charge of −2, its 3 nearest N (at first 2.62 Å away) move about 0.35 Å outwards, and its 4 nearest Cl (at first 3.02 Å away) move about 0.15 Å outwards. At a charge of 0, one N atom nearby moves 2.5 Å, into the empty site, and then has 1 N at 1.11 Å, while one other N atom moves 1.9 Å towards the site. At a charge of +2, one N atom nearby moves 3.1 Å, into the empty site, and then has 2 N at 1.31 Å.", "At a charge of +2, HSE06 leaves a force of 1.2 eV/Å, net of any in the perfect cell, on an atom, so that state might gain up to some tenths of an eV by relaxing. With self-interaction taken out, the study in r²SCAN traps a hole 2.13 eV from the valence-band top, at a charge of −1. Methods can differ by half an eV or more on such a carrier, even on one structure.", "HSE06 often makes so wide a gap too narrow, by a few tenths of an eV or, in the widest, by over 2 eV, so levels may lie further from one edge or both than is given, and one just inside the true gap may be missed."]}, "run_times": {"this_property": ["Our DFT code, r²SCAN single point (7 atoms, 72 k-points): 5 s on 4 vCPUs (AMD EPYC).", "Our DFT code, HSE06 single point with band energies (7 atoms, 36 k-points, bands at 3 k-points): 30 s on 16 vCPUs (Intel Xeon).", "Our DFT code, r²SCAN single point with band energies (7 atoms, 162 k-points, bands at 4 k-points): 5 s on 4 vCPUs (AMD EPYC).", "Our DFT code, r²SCAN DFPT Γ-point phonons, permittivity and Born charges with their ground state (7 atoms, 72 k-points, further k-points of its own for the field's response): 8 s on 16 vCPUs (AMD EPYC).", "pydefect, finite-size charge corrections, 36 runs: 2 to 6 s each on 4 vCPUs, summing to 98 s.", "Its runs, timed or not, include those on the perfect crystal, and the semilocal search for the defect's structures."]}}